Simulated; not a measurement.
{"formula": "TiGeSe4", "space_group": "Cmc2_1", "property": "effective masses", "method": {"name": "r²SCAN+rVV10 without spin–orbit coupling or phonons, as the bare bands' conductivity masses, averaged over each edge's carriers at 300 K", "program": "The DFT code and BoltzTraP2 26.3.1"}, "notes": ["The layers lie in the ac plane.", "A carrier's mass is the harmonic mean over directions.", "The distance to the next band is the least at one k-point, among the states within 0.1 eV of the edge.", "Coordinates of k are in the reciprocal axes of the conventional cell."], "caution": "Some of these results are doubtful; see the notes after them.", "structure": {"cell": {"a": 3.61, "b": 14.987, "c": 10.16}, "sites": [["Ti", "4a", 0, 0.1541, 0], ["Ge", "4a", 0, 0.2756, 0.1943], ["Se", "4a", 0, 0.1175, 0.7303], ["Se", "4a", 0, 0.2277, 0.4255], ["Se", "4a", 0, 0.3993, 0.6758], ["Se", "4a", 0, 0.4727, 0.4744]], "relaxed_in": "r²SCAN+rVV10", "starting_structure": "a calculated one from the Alexandria database"}, "values": {"electron_mass_mₑ": 0.82, "electron_masses_by_direction_mₑ": {"along a": 0.43, "along c": 1.4, "along b": 1.7}, "electron_mass_within_layers_mₑ": 0.66, "electron_density_of_states_mass_mₑ": 1.5, "effective_density_of_conduction_states_at_300_K_per_cm3": 4.5e+19, "conduction_bottom_at": "near k = (0, 0, 0.42)", "distance_to_the_next_conduction_band_eV": 0.0, "hole_mass_mₑ": 0.59, "hole_masses_by_direction_mₑ": {"along c": 0.33, "along b": 0.85, "along a": 1.1}, "hole_mass_within_layers_mₑ": 0.51, "hole_density_of_states_mass_mₑ": 0.68, "effective_density_of_valence_states_at_300_K_per_cm3": 1.4e+19, "valence_top_at": "zone-boundary point k = (0, 1, 0)", "distance_to_the_next_valence_band_eV": 0.54}, "ground_state": {"method": "r²SCAN+rVV10", "program": "dft", "energy_above_hull_meV_per_atom": 49, "magnetic_order": "none"}, "notes_on_the_results": {"notes": ["The gap of these bands, 0.40 eV, is well under HSE06's with spin–orbit coupling, 0.92, so their edges may be other states than the real ones, or have other shapes.", "The remaining notes are on the crystal's structure and ground state.", "In r²SCAN+rVV10, a gap as narrow as this crystal's is often half the real one, or less."], "on_the_method": {"known_error": "These bands' gap is far from HSE06's, which our tests don't cover, and a light band's mass can then be off by a factor of two or more."}}, "run_times": {"this_property": ["r²SCAN+rVV10 single point with band energies, 6 runs (12 atoms, 120 k-points): from 14 s (bands at 48 k-points) to 43 s (bands at 320 k-points) on 16 vCPUs (AMD EPYC), summing to 2.9 min.", "r²SCAN+rVV10 single point with band energies (12 atoms, 120 k-points, bands at 1 k-point): 22 s on 4 vCPUs (AMD EPYC).", "BoltzTraP2, band interpolation and Boltzmann transport (12 atoms, 3 bands, 569 irreducible k-points): 15 s on 4 vCPUs (AMD EPYC).", "Together these used 48 vCPU-minutes."]}}